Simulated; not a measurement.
{"formula": "La2RhIrGe2", "space_group": "Pmc2_1", "property": "electric field gradients and quadrupole couplings", "method": {"name": "r²SCAN", "program": "dft", "known_error": "These runs use's own PAW data, which differ from the ground state's."}, "notes": ["The gradients are for atoms at rest. Vzz is the tensor's principal value of largest size. A coupling is the size of eQVzz/h, for the isotope's tabulated quadrupole moment Q (Stone, IAEA, INDC(NDS)-0833, 2021). A site's number counts its element's sites in the structure's order.", "Spin–orbit coupling is left out, which can move the gradients at and beside Ir. In our tests it moved some heavy elements' by next to nothing, and Bi's in Bi₂Se₃ by over half."], "caution": "Some of these results are doubtful; see the notes after them.", "values": {"sites": {"La1": {"Vzz_1e21_V_per_m2": 9.92, "asymmetry": 0.38, "isotope": "139La", "quadrupole_coupling_size_MHz": 49.4, "highest_NQR_line_MHz": 10.4}, "La2": {"Vzz_1e21_V_per_m2": 5.51, "asymmetry": 0.99, "isotope": "139La", "quadrupole_coupling_size_MHz": 27.4, "highest_NQR_line_MHz": 5.26}, "Rh": {"Vzz_1e21_V_per_m2": 11.1, "asymmetry": 0.08}, "Ir": {"Vzz_1e21_V_per_m2": 25.6, "asymmetry": 0.09, "Vzz_axis": "at 88° to its shortest bond (to Ge)", "isotope": "191Ir", "quadrupole_coupling_size_MHz": 506, "highest_NQR_line_MHz": 253}, "Ge1": {"Vzz_1e21_V_per_m2": 4.72, "asymmetry": 0.66, "isotope": "73Ge", "quadrupole_coupling_size_MHz": 22.4, "highest_NQR_line_MHz": 3.59}, "Ge2": {"Vzz_1e21_V_per_m2": 4.8, "asymmetry": 0.91, "isotope": "73Ge", "quadrupole_coupling_size_MHz": 22.8, "highest_NQR_line_MHz": 3.53}}}, "structure": {"cell": {"a": 4.58, "b": 7.372, "c": 7.378}, "sites": [["La", "2a", 0, 0.0637, 0], ["La", "2b", 0.5, 0.4429, 0.055], ["Rh", "2a", 0, 0.3404, 0.7173], ["Ir", "2b", 0.5, 0.1583, 0.3343], ["Ge", "2a", 0, 0.3338, 0.3545], ["Ge", "2b", 0.5, 0.1614, 0.7001]], "relaxed_in": "r²SCAN", "starting_structure": "a guess, made by putting other elements into another crystal's structure, and relaxing or resizing it with learned potentials"}, "ground_state": {"method": "r²SCAN", "program": "dft", "energy_above_hull_meV_per_atom": 49, "magnetic_order": "none"}, "notes_on_the_results": {"notes": ["Among the atoms of Ir, Vzz lies along 2 different directions.", "By Löwdin's projections in the DFT code, Ir's d orbitals hold 8.05 electrons, and dxy + dx²−y² − (dxz + dyz)/2 − dz² is −0.02, with z along the axis of Vzz. These counts move charge from anions to cations, so they compare only between sites with like neighbours, and to about 0.03 electron. A positive imbalance makes Vzz more positive, but uneven p orbitals, which aren't counted, often outweigh it.", "The gradient at Ir is less sure than the known error says.", "At La1, La2, Rh, Ge1 and Ge2, a coarser mesh of k-points may change the gradient by up to a quarter, or by 0.04 × 10²¹ V/m² where it is small.", "Where the asymmetry is near 1, Vzz's sign and axis say little."]}, "run_times": {"this_property": ["r²SCAN single point with electric field gradients (12 atoms, 720 k-points): 87 s on 4 vCPUs (Intel Xeon).", "r²SCAN single point with electric field gradients on a coarser k-mesh as a check (12 atoms, 350 k-points): 2.1 min on 4 vCPUs (Intel Xeon).", "r²SCAN single point (12 atoms, 350 k-points): 78 s on 4 vCPUs (AMD EPYC).", "Together these used 19 vCPU-minutes."]}}